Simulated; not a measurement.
{"formula": "CdHCl3", "space_group": "P2_1/m", "property": "band gap", "method": {"name": "HSE06, without phonons or spin–orbit coupling, but for the values that name the coupling", "program": "dft"}, "notes": ["Coordinates of k are in the reciprocal axes of the conventional cell."], "caution": "The crystal's structure or ground state is in some doubt; see the notes after the results.", "structure": {"cell": {"a": 6.411, "b": 3.826, "c": 8.964, "beta": 95.92}, "sites": [["Cd", "2e", 0.0687, 0.25, 0.3253], ["H", "2e", 0.2903, 0.25, 0.0356], ["Cl", "2e", 0.0907, 0.25, 0.8407], ["Cl", "2e", 0.4105, 0.25, 0.1648], ["Cl", "2e", 0.7565, 0.25, 0.501]], "relaxed_in": "r²SCAN+rVV10", "starting_structure": "a calculated one from the Alexandria database"}, "values": {"band_gap_eV": 5.05, "gap_type": "indirect", "valence_top_at": "zone-boundary point k = (0.5, 0, −0.5)", "conduction_bottom_at": "Γ", "least_direct_gap_eV": 5.15, "least_direct_gap_at": "Γ", "band_gap_with_spin_orbit_eV": 5.04}, "ground_state": {"method": "r²SCAN+rVV10", "program": "dft", "energy_above_hull_meV_per_atom": 15, "band_gap_eV": 4.26, "magnetic_order": "none"}, "notes_on_the_results": {"notes": ["The gap with spin–orbit coupling is HSE06's, less the 0.01 eV that the coupling takes from the gap in r²SCAN on this structure.", "The remaining notes are on the crystal's structure and ground state.", "The crystal's relaxation moved far from the starting structure."], "on_the_method": {"known_error": "In our tests on ten ionic halides to which it gave 4 to 6 eV, HSE06 was 1.1 to 2.6 eV narrower than the measured band gap."}}, "run_times": {"this_property": ["HSE06 single point with band energies (10 atoms, 30 k-points, bands at 6 k-points): 16 s on 16 vCPUs (Intel Xeon Platinum 8488C).", "r²SCAN single point, 2 runs (10 atoms): 8 s (48 k-points) and 23 s (192 k-points) on 4 vCPUs (Intel Xeon).", "r²SCAN single point with band energies (10 atoms, 48 k-points, bands at 109 k-points): 8 s on 16 vCPUs (Intel Xeon).", "r²SCAN single point with band energies (10 atoms, 48 k-points, bands at 27 k-points): 13 s on 4 vCPUs (Intel Xeon).", "r²SCAN+SOC single point with band energies (10 atoms, 48 k-points, with a search for the band edges over many further k-points): 9 s on 16 vCPUs (Intel Xeon).", "Together these used 12 vCPU-minutes.", "Of these, the runs added for a study of the band edges with spin–orbit coupling (methods run: r²SCAN, r²SCAN+SOC) used 7.5 vCPU-minutes.", "A calculation may also rest on runs that weren't added for it."]}}